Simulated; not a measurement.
{"formula": "Ba2CaReO6", "space_group": "P-1", "property": "magnetic ground state among collinear orders", "method": {"name": "r²SCAN", "program": "dft", "known_error": "On insulators without a U in our tests, it told rightly whether a magnet has a net moment or is an antiferromagnet in 124 of 135, missed measured ordered moments by 0.4 μB on average, and gave an order to 9 of 22 that really have none. Its competing phases and elements may have used one too. Put on one zero, their energies agreed within 0.13 meV per atom in nine of ten, but about one magnetic run in fifty ended in another state."}, "notes": ["The moments are spins alone, and a site's is that within a sphere whose radius is about 0.4 of its atom's shortest bond. That holds only a third to three quarters of a 4d or 5d ion's spin.", "The values with spin–orbit coupling rest on a further run, with no atom moved and the spins started along c. All the others leave it out.", "The crystal's structure is within 0.1 Å of space group R-3.", "The ground state's two gaps alone don't show whether spin–orbit coupling has inverted the bands.", "The magnetic orders were compared without spin–orbit coupling, which is strong on Re, and can change which is lowest."], "caution": "Some of these results are doubtful; see the notes after them.", "values": {"magnetic_order": "antiferromagnetic", "kind_of_order_is_decided_in_this_method": false, "net_moment_μB_per_formula_unit": 0.0, "site_moments_μB": {"Re": [0.38, -0.38]}, "with_spin_orbit": {"sizes_of_spin_moments_μB": {"Re": 0.35}}, "without_it_on_the_same_k_points": {"sizes_of_spin_moments_μB": {"Re": 0.38}}, "list_of_orders": [{"order": "parallel spins", "energy_meV_per_magnetic_atom": 0}, {"order": "spins opposed in 1/4 of the Re–Re pairs at 5.92 Å", "energy_meV_per_magnetic_atom": 1.5}, {"order": "the ground state's order (spins opposed in half of the Re–Re pairs at 5.92 Å)", "energy_meV_per_magnetic_atom": 6.9}, {"order": "spins opposed in 2/3 of the Re–Re pairs at 5.92 Å", "energy_meV_per_magnetic_atom": 37}]}, "structure": {"cell": {"a": 5.902, "b": 5.903, "c": 5.905, "alpha": 60.42, "beta": 60.38, "gamma": 60.36}, "sites": [["Ba", "2i", 0.2501, 0.2501, 0.2503], ["Ca", "1a", 0, 0, 0], ["Re", "1h", 0.5, 0.5, 0.5], ["O", "2i", 0.2517, 0.2912, 0.7331], ["O", "2i", 0.2704, 0.7508, 0.7061], ["O", "2i", 0.2903, 0.7276, 0.2528]], "relaxed_in": "r²SCAN", "starting_structure": "a measured one from the Crystallography Open Database"}, "ground_state": {"method": "r²SCAN", "program": "dft", "energy_above_hull_meV_per_atom": 0}, "notes_on_the_results": {"notes": ["The lowest orders lie so close that the rougher and the final runs rank them differently, so the kind of order isn't decided.", "By their coarse meshes of k-points, the list's energies can be several meV off.", "The crystal's relaxation began in space group I4/m with 10 atoms in the primitive cell, and didn't keep that symmetry.", "Spins are opposed in 1/3 of the Re–Re pairs at 5.90 Å and in 2/3 at 5.94 Å. The spins form alternating (001) layers, 4.8 Å apart.", "This is the lowest state found from eight collinear starts. The list's distances and energies, per Re, are from rougher runs with fewer k-points, on the structure relaxed from parallel spins. With the two compared states relaxed and with the full k-points, this state lies 2.0 meV per Re below parallel spins. The list leaves out the state without moments, which lies at +53.", "Without a U, the gap in r²SCAN of a compound with moments on an open d shell can be several times too narrow."]}}